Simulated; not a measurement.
{"formula": "VMo2Cr", "space_group": "F-43m", "property": "Bader charges", "method": {"name": "r²SCAN, with Bader's analysis of the density", "program": "our DFT code", "known_error": "In our tests on over 100 crystals, our DFT code's and VASP's mean charges of an element differed by 0.01 e in the median, and by about 0.3 e at most, in perchlorates, where our DFT code's match a calculation with all the electrons."}, "notes": ["Sites are numbered by element in the order of the structure's list, and are given only where an element's atoms differ by 0.05 e or more.", "A Bader charge is not an oxidation state: in a salt it's usually smaller, and in an alloy it also counts how the atoms share the space.", "Our own script averages the atoms' charges, and gives any maximum of the density on a bond between two like atoms of a non-metal or metalloid to those atoms.", "Electrons between the atoms, as in an electride, count as an atom's unless the density has a maximum there.", "The remaining notes are on the crystal's structure and ground state.", "r²SCAN puts the magnetic metals Cr, Fe and Co too low in energy beside many of their compounds, so one that has been made can seem unstable, most of all where that element is among its competing phases.", "r²SCAN can give a metal moments that are too large, or that the real one lacks, and can choose the wrong order."], "structure": {"cell": {"a": 6.11}, "sites": [["V", "4a", 0, 0, 0], ["Mo", "4b", 0.5, 0.5, 0.5], ["Mo", "4c", 0.25, 0.25, 0.25], ["Cr", "4d", 0.75, 0.75, 0.75]], "relaxed_in": "r²SCAN", "starting_structure": "a calculated one from the Open Quantum Materials Database"}, "values": {"mean_charges_e": {"V": 0.69, "Mo": -0.39, "Cr": 0.08}, "charges_of_unlike_sites_e": {"Mo1": -0.31, "Mo2": -0.46}, "mean_basin_volumes_Å3": {"V": 10.9, "Mo": 16.8, "Cr": 12.5}}, "ground_state": {"method": "r²SCAN", "program": "our DFT code", "energy_above_hull_meV_per_atom": 103, "magnetic_order": "ferrimagnetic"}, "run_times": {"this_property": ["Our DFT code, r²SCAN single point with Bader charges (4 atoms, 16×16×16 k-mesh, spin-polarised): 90 s on 4 vCPUs (Intel Xeon)."]}}